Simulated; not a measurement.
{"property": "binding energies and charge levels of a defect pair", "host": "α-Al₂O₃", "formula": "Al2O3", "space_group": "R-3c", "defect": "Y on a site of Al next to Zn on a site of Al", "symbol": "Y_Al–Zn_Al", "method": "The defects' values and the gaps are calculated by DFT, and not measured. The main ones are the hybrid HSE06's, with PBE0's and r²SCAN's beside them where those were obtained. The program is the DFT code, a plane-wave PAW code, at 420 eV, with one mean-value k-point in each supercell. In every functional the cell is held at r²SCAN's lattice, and the host's sites and the distances between them are r²SCAN's. At each charge r²SCAN relaxed many starts in the small cell (sites, bonds made or broken, spins and random moves), and the best of those in the main cell. HSE06 then relaxed the best few at the charges that might be stable, with further starts where a carrier might settle on one atom. PBE0, whose gap is wider, relaxed HSE06's lowest states again. Charged cells have Kumagai and Oba's correction (Phys. Rev. B 89, 195205), by our own code, with the static permittivity. Band edges are the perfect crystal's in the same functional, a hybrid's from a coarse mesh plus r²SCAN's change to a fine one, and they aren't shifted to the measured gap. As a check of the size, r²SCAN's lowest structures were relaxed again in the large cell. There is no spin–orbit coupling, dispersion term or vibrational energy. Each run's spin is collinear and fixed. Open shells with no net spin were tried only on dangling bonds in a covalent crystal, or where some moments had turned over by themselves. Holes on separate anions were mostly tried only with parallel spins, so their net spin is undecided.", "known_error": "Against 60 measured levels of pairs, most of them in Si and none a deep one in an oxide, this method's HSE06 missed by 0.09 eV on average and by at most 0.42, so close levels or spins may be in the wrong order, and 14 of the 60 came out metastable or at or beyond a band's edge. Against 18 measured binding energies HSE06 missed by 0.21 eV on average and by at most 0.74, nearly always binding too strongly. Other functionals' values weren't checked against measurements. Levels in wide-gap oxides and nitrides are probably less sure, since they move with the share of exact exchange. The large cell moved about 95% of r²SCAN's levels and bindings by 0.09 eV or less, though it tends to move a layered host's further. Searching 61 defects again, with three times the random moves, found a lower state in HSE06 for 5 of them, by 0.2 to 0.5 eV, and at 7 of 183 stable charges.", "definitions": "The two parts are nearest neighbours of their kinds of site, and an interstitial lies beside its partner or on an atom beside it. A binding energy is the separate parts' energy less the pair's, so it's positive where they attract. At a fixed charge the parts share it in the cheapest way that their counted states allow, which may leave a hole (h⁺) or an electron (e⁻) to the crystal. At a given Fermi level each has its own stable charge, and electrons come and go at that level. A neutral defect is the lowest of its neutral state and its charged ones with their carriers given to the crystal, at the band's edge or self-trapped. Each charge has the lowest sites, shape and spin that were found for it, so a level may join states on unlike sites. Levels are thermodynamic. Stable charges, structures and unlabelled values are HSE06's. A level at or just beyond an edge is of a localised state, and may lie inside the real gap, above all where HSE06's is too narrow. Another functional's values are for the same charges, from its own valence band, and may lie outside its own gap. They're left out where no such state was obtained in it, or its lowest isn't counted. A state isn't counted if a carrier has over 30% of its weight spread on the far half of the atoms, so shallow, hydrogen-like levels are missing, and such a donor or acceptor shows as charged across the gap. Nor is one in which the host breaks down at an extreme charge, by joining its anions with more holes than the parts bring or by further atoms leaving their sites, though most that have a milder charge's shape do count, as do most pairs with v_O at +2. Such states weren't searched in full. A state's energy is its cell's less the perfect cell's, with its electrons exchanged at the valence band's top and no reservoir for its atoms. Its nearest atoms are in Å from its middle. An atom's moment is the spin in its share of the cell, which can be a neighbour's dangling bond's. A small v is a vacancy.", "notes_with_values_in_HSE06_unless_they_name_another_method": ["Some of these results are doubtful; see the notes after them."], "band_gap_eV": {"HSE06": 8.11, "PBE0": 8.86, "r2SCAN": 7.14}, "binding_energies": {"at_fixed_charge": [{"reaction": "Y_Al(+1) + Zn_Al(+1) → Y_Al–Zn_Al(+2)", "binding_eV": {"HSE06": 0.13, "PBE0": 0.18, "r2SCAN": -0.19}}, {"reaction": "Y_Al(0) + Zn_Al(+1) → Y_Al–Zn_Al(+1)", "binding_eV": {"HSE06": 0.43, "PBE0": 0.48, "r2SCAN": 0.1, "r2SCAN_in_the_large_cell": 0.12}}, {"reaction": "Y_Al(0) + Zn_Al(0) → Y_Al–Zn_Al(0)", "binding_eV": {"HSE06": 0.32, "PBE0": 0.34, "r2SCAN": 0.12, "r2SCAN_in_the_large_cell": 0.13}}, {"reaction": "Y_Al(0) + Zn_Al(-1) → Y_Al–Zn_Al(-1)", "binding_eV": {"HSE06": 0.08, "PBE0": 0.08, "r2SCAN": 0.08, "r2SCAN_in_the_large_cell": 0.1}}], "by_fermi_level_in_HSE06": [{"fermi_level": "the valence band's top", "reaction": "Y_Al(+1) + Zn_Al(+1) → Y_Al–Zn_Al(+2)", "binding_eV": {"HSE06": 0.13}}, {"fermi_level": "mid-gap", "reaction": "Y_Al(0) + Zn_Al(-1) → Y_Al–Zn_Al(-1)", "binding_eV": {"HSE06": 0.08}}, {"fermi_level": "the conduction band's bottom", "reaction": "Y_Al(0) + Zn_Al(-1) → Y_Al–Zn_Al(-1)", "binding_eV": {"HSE06": 0.08}}], "between_neutral_defects_in_HSE06": {"binding_eV": {"HSE06": 0.32}, "with_their_carriers_in_the_crystal": []}, "further_apart_in_r2SCAN": {"charge": -1, "about": "Some pairings beyond nearest neighbours, on the nearest pair's kinds of site, each relaxed once at its spin, with no search. A negative energy means that it's bound more strongly.", "pairings": [{"sites_apart_Å": 3.85, "energy_above_the_nearest_pair_eV": {"r2SCAN": 0.0}}]}}, "stable_charges_in_HSE06": [2, 1, 0, -1], "charge_transition_levels": [{"transition": "(+2/+1)", "above_valence_band_eV": {"HSE06": 0.11, "PBE0": 0.49, "r2SCAN": -0.36}, "below_conduction_band_in_HSE06_eV": 8.0}, {"transition": "(+1/0)", "above_valence_band_eV": {"HSE06": 0.67, "PBE0": 1.05, "r2SCAN": 0.22, "r2SCAN_in_the_large_cell": 0.24}, "below_conduction_band_in_HSE06_eV": 7.44}, {"transition": "(0/-1)", "above_valence_band_eV": {"HSE06": 1.26, "PBE0": 1.64, "r2SCAN": 0.8, "r2SCAN_in_the_large_cell": 0.8}, "below_conduction_band_in_HSE06_eV": 6.85}], "parts_alone": {"Y_Al": {"stable_charges_in_HSE06": [1, 0], "charge_transition_levels": [{"transition": "(+1/0)", "above_valence_band_eV": {"HSE06": 0.41, "PBE0": 0.79, "r2SCAN": -0.07, "r2SCAN_in_the_large_cell": -0.07}, "below_conduction_band_in_HSE06_eV": 7.7}], "levels_at_or_just_beyond_an_edge_in_HSE06": [{"transition": "(0/-1)", "above_valence_band_eV": {"HSE06": 8.36, "PBE0": 8.76, "r2SCAN": 7.53, "r2SCAN_in_the_large_cell": 7.52}, "below_conduction_band_in_HSE06_eV": -0.26, "below_conduction_band_in_PBE0_eV": 0.1}]}, "Zn_Al": {"stable_charges_in_HSE06": [1, 0, -1], "charge_transition_levels": [{"transition": "(+1/0)", "above_valence_band_eV": {"HSE06": 0.56, "PBE0": 0.92, "r2SCAN": 0.24, "r2SCAN_in_the_large_cell": 0.25}, "below_conduction_band_in_HSE06_eV": 7.55}, {"transition": "(0/-1)", "above_valence_band_eV": {"HSE06": 1.02, "PBE0": 1.38, "r2SCAN": 0.76, "r2SCAN_in_the_large_cell": 0.77}, "below_conduction_band_in_HSE06_eV": 7.09}]}}, "states": [{"method": "HSE06", "charge": 2, "stable_for_fermi_levels_eV": [0.0, 0.11], "net_spin_μB": 3, "structure": "One Y lies 0.38 Å from a 6-fold site of Al, with 8 O at 2.07 to 3.02 Å. One Zn lies 0.37 Å from a 6-fold site of Al, with 4 O at 1.87 to 2.05 Å. Those two atoms are 3.41 Å apart. Its largest moments, in μB, are 0.73 on O, 0.68 on O, 0.67 on O, 0.22 on O and 0.12 on O.", "energy_eV": {"HSE06": -6087.361}, "of_which_Kumagai_Oba_correction_eV": 0.967, "nearest_atoms": ["Y -1.13 0.69 -1.08", "Zn 1.13 -0.69 1.08", "O 2.94 -0.78 1.53", "O 0.16 -2.22 1.63", "O 0.32 1.00 1.47", "O 0.02 -1.03 -0.61", "O -3.13 0.60 -0.58", "O -0.36 2.62 -0.55", "O 0.33 0.65 -2.82", "O -1.97 -0.60 -2.80", "O -1.92 2.01 -2.80", "O 2.03 -2.03 -0.81", "O 1.89 0.78 -0.78", "O -0.44 4.91 -0.81"], "next_state_found": {"method": "HSE06", "higher_by_eV": {"HSE06": 0.0}, "net_spin_μB": 1, "structure": "One Y lies 0.38 Å from a 6-fold site of Al, with 8 O at 2.07 to 3.01 Å. One Zn lies 0.37 Å from a 6-fold site of Al, with 4 O at 1.87 to 2.05 Å. Those two atoms are 3.41 Å apart. Its largest moments, in μB, are 0.73 on O, 0.68 on O, -0.67 on O, 0.22 on O and -0.12 on O. With opposed moments it may be a broken-symmetry stand-in, in which case the true spin state and the gaps to other spins may differ."}}, {"method": "HSE06", "charge": 1, "stable_for_fermi_levels_eV": [0.11, 0.67], "net_spin_μB": 2, "structure": "One Zn lies 0.39 Å from a 6-fold site of Al, with 4 O at 1.87 to 2.04 Å. One Y lies 0.37 Å from a 6-fold site of Al, with 8 O at 2.07 to 3.03 Å. Those two atoms are 3.43 Å apart. Its largest moments, in μB, are 0.73 on O, 0.67 on O and 0.24 on O.", "energy_eV": {"HSE06": -6087.251}, "of_which_Kumagai_Oba_correction_eV": 0.342, "nearest_atoms": ["Zn 1.14 -0.66 1.10", "Y -1.14 0.66 -1.10", "O 2.96 -0.75 1.53", "O 0.17 -2.19 1.64", "O 0.36 1.02 1.51", "O 0.06 -1.01 -0.60", "O -3.15 0.64 -0.59", "O -0.34 2.49 -0.58", "O -1.98 -0.57 -2.83", "O 0.34 0.68 -2.84", "O -1.91 2.05 -2.81", "O 2.05 -1.99 -0.82", "O 1.93 0.80 -0.79"], "next_state_found": {"method": "HSE06", "higher_by_eV": {"HSE06": 0.3}, "net_spin_μB": 2, "structure": "One Y lies 0.32 Å from a 6-fold site of Al, with 6 O at 2.05 to 2.31 Å. One Zn lies on a 6-fold site of Al, with 6 O at 1.91 to 2.24 Å. Those two atoms are 3.67 Å apart. Its largest moments, in μB, are 0.63 on O, 0.30 on O, 0.23 on O, 0.17 on O, 0.17 on O and 0.15 on Zn."}}, {"method": "HSE06", "charge": 0, "stable_for_fermi_levels_eV": [0.67, 1.26], "net_spin_μB": 1, "structure": "One Zn lies on a 6-fold site of Al, with 6 O at 1.89 to 2.42 Å. One Y lies 0.36 Å from a 6-fold site of Al, with 8 O at 2.07 to 3.04 Å. Those two atoms are 3.38 Å apart. Its largest moments, in μB, are 0.67 on O and 0.18 on O.", "energy_eV": {"HSE06": -6086.583}, "of_which_Kumagai_Oba_correction_eV": 0, "nearest_atoms": ["Zn 1.16 -0.65 1.04", "Y -1.16 0.65 -1.04", "O 2.95 -0.79 1.64", "O 0.33 0.99 1.59", "O 0.16 -2.18 1.70", "O -0.04 -1.06 -0.57", "O -0.36 2.48 -0.51", "O -3.17 0.62 -0.52", "O 1.87 0.66 -0.64", "O 0.30 0.67 -2.79", "O -2.01 -0.59 -2.77", "O -1.95 2.04 -2.75", "O 2.03 -2.04 -0.73"], "next_state_found": {"method": "HSE06", "higher_by_eV": {"HSE06": 0.13}, "net_spin_μB": 1, "structure": "One Zn lies on a 6-fold site of Al, with 5 O at 1.90 to 2.22 Å. One Y lies on a 6-fold site of Al, with 6 O at 2.06 to 2.33 Å. Those two atoms are 2.86 Å apart. Its largest moments, in μB, are 0.67 on O."}}, {"method": "HSE06", "charge": -1, "stable_for_fermi_levels_eV": [1.26, 8.11], "net_spin_μB": 0, "structure": "One Zn lies on a 6-fold site of Al, with 6 O at 1.91 to 2.24 Å. One Y lies on a 6-fold site of Al, with 6 O at 2.03 to 2.32 Å. Those two atoms are 2.88 Å apart.", "energy_eV": {"HSE06": -6085.326}, "of_which_Kumagai_Oba_correction_eV": 0.007, "nearest_atoms": ["Zn -1.17 -0.69 -0.48", "Y 1.17 0.69 0.48", "O -2.96 -0.53 -1.14", "O -0.34 -2.30 -1.14", "O -0.20 0.81 -1.25", "O 0.21 -0.96 1.18", "O 0.36 2.49 1.10", "O 3.17 0.60 1.10", "O -1.88 0.65 1.13", "O -1.96 -2.02 1.14", "O 2.05 -0.59 -1.18", "O 2.00 2.09 -1.18"], "next_state_found": {"method": "HSE06", "higher_by_eV": {"HSE06": 0.08}, "net_spin_μB": 0, "structure": "One Y lies 0.32 Å from a 6-fold site of Al, with 6 O at 2.03 to 2.30 Å. One Zn lies on a 6-fold site of Al, with 6 O at 1.92 to 2.26 Å. Those two atoms are 3.41 Å apart."}}, {"method": "HSE06", "charge": -2, "stable_for_fermi_levels_eV": null, "net_spin_μB": 1, "structure": "One Zn lies on a 6-fold site of Al, with 6 O at 1.92 to 2.26 Å. One Y lies 0.33 Å from a 6-fold site of Al, with 6 O at 2.06 to 2.36 Å. Those two atoms are 2.90 Å apart. Its largest moments, in μB, are 0.30 on Y and 0.21 on Al.", "energy_eV": {"HSE06": -6076.592}, "of_which_Kumagai_Oba_correction_eV": 0.309}, {"method": "HSE06", "charge": -3, "stable_for_fermi_levels_eV": null, "net_spin_μB": 0, "structure": "One Zn lies between the sites, with 3 O at 1.96 to 2.00 Å and 1 Al at 2.48 Å. One Y lies on a 6-fold site of Al, with 6 O at 2.09 to 2.28 Å. A 6-fold site of Al is empty, 1.04 Å from the Zn and 3.50 Å from the Y. Those two atoms are 2.81 Å apart.", "energy_eV": {"HSE06": -6068.367}, "of_which_Kumagai_Oba_correction_eV": 0.971}], "search": {"charges_tried": [-3, -2, -1, 0, 1, 2], "r2SCAN_relaxations_in_the_small_cell": 366, "r2SCAN_relaxations_in_the_main_cell": 40, "HSE06_relaxations": 35}, "host_crystal": {"lattice": "relaxed in r²SCAN", "primitive_cell_Å": ["-4.7587 0.0000 0.0000", "2.3794 -4.1212 0.0000", "-2.3794 1.3737 4.3315"], "atoms_Å": ["Al -4.7587 0.0000 1.9243", "Al 0.0000 -2.7474 2.4072", "Al -2.3794 -1.3737 0.2415", "Al -2.3794 -1.3737 4.0901", "O -3.3008 0.0000 3.2487", "O -1.4579 -2.7474 1.0829", "O -3.1083 -2.8586 3.2487", "O -1.6504 0.1112 1.0829", "O -0.7289 -1.2626 3.2487", "O -4.0298 -1.4849 1.0829"], "static_permittivity_in_r2SCAN_xx_yy_zz": [9.3, 9.3, 11.3], "supercells": {"small": {"atoms": 80, "nearest_image_Å": 9.5}, "main": {"atoms": 190, "nearest_image_Å": 12.7, "matrix": [[-2, -3, -1], [0, 2, -1], [3, 0, -1]], "k_point": [0.23, -0.23, -0.25]}, "large": {"atoms": 380, "nearest_image_Å": 16.1}}}, "notes_on_the_results": {"notes_with_values_in_HSE06_unless_they_name_another_method": ["Y_Al–Zn_Al(+2) has another spin within 0.1 eV, so its spin is undecided."]}, "run_times": ["search of many r²SCAN relaxations, four at a time, in the small cell, 8 runs (80 atoms): 558 to 1,278 s each on 16 vCPUs (AMD EPYC, Intel Xeon).", "r²SCAN relaxation, in the main cell, 42 runs: 32 to 262 s each on 8 vCPUs (AMD EPYC, Intel Xeon).", "HSE06 band edges, in the primitive cell (10 atoms): 9 s on 32 vCPUs (AMD EPYC).", "r²SCAN band edges, in the primitive cell, 2 runs (10 atoms): 8 to 29 s each on 32 vCPUs (AMD EPYC).", "HSE06 relaxation, in the main cell, 36 runs: 5 to 21 s each on one H100.", "r²SCAN relaxation, in the large cell: 32 s on 32 vCPUs (AMD EPYC).", "r²SCAN relaxation, in the large cell, 4 runs: 6 to 12 s each on one H100.", "PBE0 relaxation, in the main cell, 5 runs: 5 to 12 s each on one H100.", "PBE0 band edges, in the primitive cell (10 atoms): 10 s on 32 vCPUs (AMD EPYC)."]}